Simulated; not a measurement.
{"film": "amorphous In–Hf–Zn oxide (In:Hf:Zn = 3:1:2)", "atoms_in_a_cell": {"In": 30, "Hf": 10, "Zn": 20, "O": 85}, "method": "Plane-wave PAW calculations in our DFT code, on periodic amorphous cells of 52 to 72 metal atoms, which a learned potential quenched and r²SCAN relaxed. The other methods are single points there, and the nuclei are at rest. DD-PBE0 has 1/ε∞ of exact exchange, and HISS is a double range-separated hybrid. DD-RSH-CAM has Thomas and Fermi's range here, counting any filled outer d shells, which isn't fitted to ε(q) as the published method's is. In the gaps that share is 0.251 and that range 1.27 Å⁻¹, while for ε∞ DD-PBE0's share is 1.11 over r²SCAN's ε∞ of the cell. The structures are from the one k-point (¼, ¼, ¼), and the levels and masses from a 2×2×2 mesh that includes Γ. Permittivities are by perturbation theory, with the field on a shifted 2×2×2 mesh in r²SCAN, and at that one k-point in DD-PBE0, which lowered a hybrid's ε∞ by 1% in a cell of InGaZnO₄. The middle of the smooth cutoff is at 540 eV, or 510 in the hybrids and 570 in TASK, and the ageing's trials were at 330.", "film's_making": "The film is modelled by 6 cubic and periodic cells of 145 atoms, with no surface and no hydrogen of their own. They're fully oxidised (In at +3, Hf at +4, Zn at +2), so no cation dopes them, and they have no carriers. A learned potential cooled each from a melt, at 30 K/ps from 1,900 to 700 K, at no pressure. Its cations began mixed at random, and cells so small can't show whether they would separate. 1 more of this film's cells was dropped for beginning to crystallise. r²SCAN relaxed the cells to zero pressure, though a cube keeps a shear stress, mostly of 1 to 2 GPa, and aged them: it put a vacancy (neutral, and +2) or a proton at each O, or a hydride beside each metal atom, relaxed, undid that and relaxed again, and kept forms that were over 0.04 eV lower with no O–O or metal–metal bond. A wider search can still find lower ones. A sputtered or ALD film isn't made so, and its structure may differ.", "definitions": "The gap is from the highest filled level to the lowest empty one. The former is a localised tail state, so it isn't a Tauc gap. An edge's zero is the electrostatic potential within 0.5 Å of the O nuclei, less the free atom's, as a mean. It depends on the PAW datasets, so only changes between films in one method mean anything. Those aren't band offsets, since the zero moves with O's neighbours, as a core level does. The mass is the mean of three at the conduction band's minimum, with no carriers. The ions' part is harmonic and at fixed strain, and one soft mode can raise it greatly, so a film's is its cells' median. A metal atom is bonded to each O within 2.65 Å for In, 2.75 Å for Hf and 2.5 Å for Zn. The number of atoms that a state is spread over is the inverse of the sum of their shares' squares. Bragg strength is the mean of the three largest |⟨exp(ik·r)⟩|², and crystal-like atoms are counted by Steinhardt's q₆, each for the more ordered of the cations and the anions. A cell that passed 0.35 or 25% was dropped.", "known_errors": "The following tests are of the same methods in amorphous In–Ga–Zn oxides, and not in this film. In one cell of InGaZnO₄, Γ alone gave gaps within 0.05 eV (1.1%) of this mesh's in r²SCAN, TASK, HSE06, PBE0, DD-RSH-CAM and G₀W₀, and finer meshes raised r²SCAN's ε∞ by 0.4%. G₀W₀'s gap there, at Γ, was 21% wider from HSE06 than from r²SCAN. Before any ageing, eight cells of InGaZnO₄ that were three times as large had mean gaps at Γ 11 ± 4% narrower in r²SCAN and 7 ± 2% in HSE06 than eight of 168 atoms (with standard errors). So the gap isn't converged in size, probably since a larger cell holds a deeper tail state. In r²SCAN those cells were 1.3 ± 0.8% denser, and their mean bonds 0.1 to 0.2% longer. For ten cells drawn at random across the films, r²SCAN in VASP (at 600 eV, with its own PAW datasets) gave gaps at Γ 1.2 to 2.7% narrower than our DFT code's, and pressures of 0.8 to 1.1 GPa, which our DFT code's stiffnesses turn into 0.8 to 1.2% more volume. With harder datasets, at 750 eV and Γ alone, one of them had −0.6 GPa.", "lab_check": "Measured amorphous oxides with Sn, Si or Mg were compared with the nearest of our films, or with a mean of two. Films with W, Al, Hf or any other added cation weren't checked, nor were any masses, edges or permittivities. Four densities, of In–Si and In–Sn oxides, were 7.2% off in r²SCAN (root mean square), and their changes by 60% of the measured ones, which misses our bars of 5 and 50%. In–Si's three were 5 to 9% too high and In–Sn's 4% too low, but they were measured in different ways. With no bar set, ours were 16 and 21% denser than an ALD Sn–Zn oxide and SnO₂ from solution. The peaks of nine In–O, Sn–O and Zn–O bond lengths were 0.8% off (root mean square), within our bar of 2%. Against six measured gaps of oxides with Sn or Mg, HSE06's were 17 to 45% too narrow (31% on average), which misses our bar of 15%, r²SCAN's 63% and TASK's 36%, while DD-RSH-CAM's were on average 18% too wide. HISS's and DD-PBE0's were 12 and 15% off, either way (root mean squares). No method gave the changes from film to film better than guessing none, though the papers' ways of reading a gap differ by about as much as their films do. A measured gap is an extrapolated onset, which leaves out the tail states that set these.", "cell": 2, "structure_in_r²SCAN": {"cube's_side_Å": 12.2085, "positions_Å": ["In 0.026 6.872 2.415", "In 7.556 4.790 5.514", "In 8.120 9.902 8.131", "In 0.347 0.969 11.823", "In 3.947 7.979 4.022", "In 2.351 9.150 1.550", "In 4.296 9.384 6.821", "In 0.509 3.062 3.933", "In 8.635 4.443 9.353", "In 2.354 2.882 6.748", "In 3.533 0.032 11.535", "In 3.169 9.154 10.044", "In 9.214 1.886 4.918", "In 5.881 3.640 7.995", "In 0.163 9.718 11.185", "In 9.891 11.864 10.569", "In 9.476 10.737 4.854", "In 9.781 7.152 7.065", "In 8.315 0.920 7.889", "In 0.762 9.342 4.672", "In 11.407 1.928 8.575", "In 2.427 3.289 10.076", "In 6.366 10.849 10.621", "In 6.026 1.043 5.260", "In 4.929 5.142 10.780", "In 9.234 7.594 3.298", "In 4.967 0.190 8.157", "In 0.864 5.730 5.804", "In 11.223 10.013 1.957", "In 2.971 12.076 5.567", "Hf 1.701 11.929 8.795", "Hf 6.927 2.813 2.558", "Hf 1.488 6.621 11.546", "Hf 6.623 9.273 2.682", "Hf 10.655 1.185 2.156", "Hf 4.677 11.750 2.077", "Hf 0.914 8.118 8.040", "Hf 6.044 5.699 2.049", "Hf 3.729 6.074 7.506", "Hf 8.667 8.964 11.894", "Zn 0.763 3.676 1.192", "Zn 9.785 4.338 2.911", "Zn 11.242 4.114 11.035", "Zn 0.059 5.025 8.615", "Zn 5.143 8.174 12.206", "Zn 3.521 1.983 3.526", "Zn 10.334 7.061 10.042", "Zn 1.674 12.069 2.288", "Zn 11.290 10.863 7.540", "Zn 5.897 2.210 11.166", "Zn 6.263 7.858 9.190", "Zn 7.346 12.162 0.917", "Zn 4.606 4.329 4.993", "Zn 3.794 3.043 1.023", "Zn 12.164 0.499 5.531", "Zn 9.032 5.588 0.560", "Zn 7.226 8.323 5.654", "Zn 2.535 5.395 2.802", "Zn 10.595 3.876 6.458", "Zn 8.806 2.301 11.680", "O 6.187 4.591 3.844", "O 6.690 11.267 2.502", "O 5.155 9.123 10.441", "O 10.013 1.995 6.952", "O 3.725 1.167 1.094", "O 11.350 3.333 2.269", "O 11.180 1.520 4.232", "O 8.246 9.342 4.006", "O 0.618 7.841 6.067", "O 5.553 5.120 6.540", "O 4.211 2.386 5.335", "O 0.886 10.405 2.883", "O 9.222 7.084 11.624", "O 9.656 11.386 8.396", "O 0.771 5.362 3.752", "O 11.982 11.211 0.351", "O 0.359 3.612 5.929", "O 4.529 9.478 2.340", "O 7.694 9.017 9.966", "O 2.623 10.026 5.577", "O 5.131 0.634 10.213", "O 5.724 8.893 4.554", "O 6.813 8.993 0.603", "O 11.186 5.640 6.890", "O 4.983 11.631 6.106", "O 2.856 11.065 1.016", "O 5.665 6.279 0.117", "O 2.741 5.402 10.683", "O 7.945 3.940 7.437", "O 9.509 4.051 4.809", "O 11.857 0.324 9.949", "O 6.912 11.523 8.660", "O 1.032 3.163 8.528", "O 0.535 1.268 1.732", "O 9.459 9.023 1.519", "O 6.310 1.656 7.396", "O 7.157 1.856 0.475", "O 6.306 8.821 7.402", "O 10.313 1.182 0.128", "O 8.278 0.092 5.696", "O 7.956 4.586 1.887", "O 8.843 6.447 8.823", "O 3.923 7.374 5.996", "O 0.448 8.300 0.719", "O 1.601 6.063 7.908", "O 2.880 4.847 5.860", "O 1.637 1.464 5.026", "O 11.483 10.810 5.551", "O 12.000 5.894 10.606", "O 1.978 7.925 3.252", "O 10.164 11.590 2.922", "O 9.033 1.522 9.804", "O 10.333 9.739 10.850", "O 11.251 8.398 3.563", "O 6.576 3.799 10.031", "O 2.144 1.134 10.385", "O 5.537 1.323 3.074", "O 4.153 3.229 11.319", "O 9.344 4.158 11.434", "O 1.274 5.628 1.119", "O 5.145 6.305 9.054", "O 1.979 10.798 10.616", "O 4.235 6.241 2.845", "O 8.450 6.748 5.353", "O 0.258 0.434 7.455", "O 11.197 7.922 8.519", "O 10.709 3.844 9.096", "O 3.759 3.877 8.329", "O 3.565 10.798 8.493", "O 3.119 8.017 12.075", "O 7.206 7.238 2.634", "O 8.206 11.201 11.684", "O 3.260 12.181 3.504", "O 5.408 11.468 0.179", "O 0.778 10.147 8.226", "O 0.621 3.111 11.559", "O 8.868 2.000 2.651", "O 3.106 8.110 8.233", "O 9.150 9.145 6.534", "O 7.269 2.578 4.705", "O 5.455 3.801 1.512", "O 1.188 8.170 10.178", "O 2.421 3.382 2.568", "O 2.924 0.904 7.543", "O 10.250 6.112 2.183"], "greatest_shear_stress_from_being_held_cubic_GPa": 1.8}, "network_in_r²SCAN": {"percent_of_atoms_by_their_number_of_bonds": {"In": {"5": 33, "6": 63, "7": 3}, "Hf": {"6": 60, "7": 40}, "Zn": {"4": 80, "5": 20}, "O": {"3": 28, "4": 68, "5": 4}}, "bonds'_quartiles_Å": {"In–O": [2.121, 2.174, 2.254], "Hf–O": [2.057, 2.114, 2.2], "Zn–O": [1.954, 2.0, 2.036]}, "percent_of_linked_polyhedra_that_share": {"a corner": 69, "an edge": 30, "a face": 1}, "radius_of_a_cell's_widest_void_to_the_nuclei_Å": 2.4, "Bragg_strength": 0.18, "percent_of_crystal-like_atoms": 6, "mean_Bader_charges_e": {"In": 1.94, "Hf": 2.7, "Zn": 1.3, "O": -1.31}}, "edge_states_in_HSE06": {"highest_filled": {"atoms_that_it_is_spread_over": 11, "percent_on": {"In": 3, "Hf": 1, "Zn": 9, "O": 87}}, "lowest_empty": {"atoms_that_it_is_spread_over": 123, "percent_on": {"In": 31, "Hf": 2, "Zn": 13, "O": 53}}}, "warnings_on_these_values": ["permittivities: soft_polar_mode", "DD-PBE0's ε∞: coarse_field_mesh"], "values": {"gap, in eV": {"r²SCAN": 1.65, "TASK": 2.53, "HSE06": 2.68, "HISS": 3.58, "DD-PBE0": 3.4, "DD-RSH-CAM": 4.18}, "valence edge against a reference at the O atoms, in eV": {"r²SCAN": -10.37, "TASK": -10.89, "HSE06": -11.16, "HISS": -12.19, "DD-PBE0": -11.58, "DD-RSH-CAM": -12.4}, "conduction edge against a reference at the O atoms, in eV": {"r²SCAN": -8.72, "TASK": -8.37, "HSE06": -8.48, "HISS": -8.61, "DD-PBE0": -8.18, "DD-RSH-CAM": -8.22}, "electron's effective mass, in m₀": {"r²SCAN": 0.27, "TASK": 0.319, "HSE06": 0.285}, "optical permittivity ε∞": {"r²SCAN": 4.44, "DD-PBE0": 4.02}, "ions' part of the static permittivity": {"r²SCAN": 12.5}, "density, in g/cm³": {"r²SCAN": 7.21}, "mean In–O bond, in Å": {"r²SCAN": 2.192}, "mean Hf–O bond, in Å": {"r²SCAN": 2.135}, "mean Zn–O bond, in Å": {"r²SCAN": 2.019}, "mean number of bonds of In": {"r²SCAN": 5.7}, "mean number of bonds of Hf": {"r²SCAN": 6.4}, "mean number of bonds of Zn": {"r²SCAN": 4.2}, "mean number of bonds of O": {"r²SCAN": 3.75}}, "ageing_in_r²SCAN": {"trials": 524, "distinct_lower_forms_found,_summed_over_their_rounds": 1, "lower_forms_taken": 1, "each_cell's_fall_in_energy_eV": [0.06], "like_trials_afterwards_at_random_sites": 24, "falls_of_over_0.04_eV_in_those": []}, "note_on_the_runs": "A run of the ageing, or of its test, holds up to about 50 relaxations, of which only the longest gives the steps and atoms below. A figure in a warning there is one run's.", "run_times": ["anneals by molecular dynamics, and relaxations with a learned potential, and not DFT, 3 runs (145 atoms): 122 to 850 s each on one shared H100.", "r²SCAN relaxation of the atoms and the volume, in our DFT code, 2 runs (145 atoms): 101 to 103 s each on 16 vCPUs (Intel Xeon).", "rough r²SCAN relaxations that age the cell, in our DFT code, 175 runs (144 to 146 atoms): 182 to 1,598 s each on 8 vCPUs (AMD EPYC, Intel Xeon).", "r²SCAN relaxations of the ageing's lower forms, in our DFT code (145 atoms): 114 s on 16 vCPUs (Intel Xeon).", "permittivities by perturbation theory, in r²SCAN and then DD-PBE0, in our DFT code (145 atoms): 79 s on one H100.", "single points in r²SCAN, TASK, HSE06, HISS, DD-PBE0, DD-RSH-CAM, with the search for lower states, in our DFT code (145 atoms): 175 s on one H100.", "effective masses by perturbation theory, in r²SCAN, TASK and HSE06, in our DFT code (145 atoms): 31 s on one H100.", "r²SCAN relaxations that test the cell's ageing, in our DFT code (144 atoms): 1,477 s on 16 vCPUs (AMD EPYC)."]}